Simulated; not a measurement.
{"what": "the O 1s and Al 2p XPS lines at a defect", "defect": "a vacancy of O", "passivant": "2 H", "place": "1.1 Å into the amorphous Al₂O₃ from interface 1, β-Ga₂O₃(-201) under amorphous Al₂O₃", "stack": "amorphous Al₂O₃ on β-Ga₂O₃(-201)", "model": "The clean cell has 270 atoms and is 10.6 × 10.6 Å in the plane. It repeats 14 Å of β-Ga₂O₃ and 11 Å of amorphous Al₂O₃, with no vacuum. The periodic stack has 14 Å of β-Ga₂O₃(-201), at its own lattice, and 11 Å of amorphous Al₂O₃, with two abrupt interfaces and no hydrogen. The glass was melted and quenched between the crystal's faces, with springs to keep the crystal whole, on the learned potential NEP89, and then annealed on the learned potential PET-MAD, while a restraint kept the layers from polarising along the normal. This one was chosen from 8 that r²SCAN relaxed, by their energies, gaps, built-in fields and odd coordinations. r²SCAN aged it by keeping whichever of 350 local disturbances lowered it, and relaxed its atoms and its period. It keeps a mean in-plane tension of 4 GPa, the interfaces' own included. It is one model of many possible local structures. The Al₂O₃ has partly ordered, following the crystal, with its O in five planes, so it is no true glass, though its band edges are taken as the glass's.", "method": "XPS binding energies by ΔSCF in VASP 6.6.1, with plane waves to 420 eV and PAW potentials, in the screened hybrid HSE06, the meta-GGA r²SCAN and the GGA PBEsol, each self-consistent. A binding energy is the total energy with one core electron taken from one atom, less the ground state's, with the atoms held. The valence electrons relax about the hole. The hole is spherical and has no spin, and the other core electrons are frozen, so there are no multiplets, spin–orbit splittings, satellites or widths. The structures were relaxed beforehand in our DFT code's HSE06. The runs have the one k-point (¼, ¼, ¼). The electron leaves the cell, and the hole's periodic images are removed by this study's own solution of Komsa and Pasquarello's model, with the layers' calculated optical permittivities. That leaves a lone hole at its nearest interface, with the thick layer on each side going on for ever, and with any layer of under 8.5 Å between them as it is. No layer has free carriers. The defect has the lowest form that a search found near its site, from starts that were built by rule or proposed by learned potentials. It's named as it was built, and its bonds show what it became. Only a few of the added and near atoms have a hole. Most near ones were picked for a bond to an added atom or for the largest change of their potential in our DFT code, so they aren't typical. Each charge has the spin that a search for lower electronic states found in our DFT code, and keeps it with the hole. Of the charges that stayed at the defect, those given are up to three that HSE06 has lowest as the Fermi level crosses the upper half of the gap of β-Ga₂O₃, with the one at its top, and the neutral one of a bare O vacancy. None under −4 was tried, and those over +4 only for some impurities and added protons. The defect's own images are removed by that model too, with static permittivities, and its cell is lined up with the clean stack at the far atoms. The PAW files are Al_GW, Ga_d, H and O. VASP's warning from BRMIX comes once, as a charged cell's run starts from neutral atoms' densities, and is harmless there. Where mixing didn't settle, a run went on by direct minimisation, and any error from FEXCP is that first try's.", "known_errors": "Against measurements, this study's HSE06 values (r²SCAN's at metals) were off on average by 0.32 eV (28.4%) in 55 shifts of atoms at interfaces or defects (with the right sign in 50 of the 51 of 0.3 eV or more), 0.33 eV (12.1%) in 16 shifts between layers (with the right sign in 16 of the 16 of 0.3 eV or more) and 0.42 eV (42% of a typical shift of 1 eV) in 38 lines counted from another element's or from a metal's Fermi level. Our marks are 25% with nine right signs in ten for each of the first two groups, and 0.5 eV for the third. By those, the first misses. Without GeO₂'s values, whose miss led us to change Ge's PAW file, the first group was 0.29 eV (26.6%) off, and the first misses. 49 more measured values have no calculated one. A measured peak's assignment to a bonding is itself often inferred, and some were measured on another shell, as Ga's and Ge's 3d. Of the shifts in the first two groups, O's 12 were 0.50 eV (32.1%) off. As a test of the frozen core, HSE06's shifts between gas molecules were set against all-electron ΔSCF in PySCF: O 1s was, on average over 15 shifts, 0.02 eV (1%) off; Al 2p was, on average over 2 shifts, 0.15 eV (12%) off. In r²SCAN, a cell of twice the area moved six shifts in three clean stacks by up to 0.04 eV (4% of a shift of 1 eV), and a 4 × 4 mesh of k-points by up to 0.01. A shift between two layers includes this model's interface dipole. Its error can only be judged from the band offsets, which have the functional's own error too. In our DFT code's HSE06 its barrier for holes from β-Ga₂O₃ into amorphous Al₂O₃, as a mean over its interfaces, is 0.77 eV (14% of the latter layer's calculated gap) under the median of 3 laboratories' measurements, which span 0.8 eV. Over this study's defects the size checks average 0.02, 0.03 and 0.07 eV at charges 0, ±1 and ±2 (about 9, 3 and 6% of the initial-state changes), though far-reaching forms have none. At ±3 and ±4, where few have one, the correction for the defect's images averages 0.4 eV (25%). No higher charge has one, so those are the least sure. ", "notes": ["With the defect in charge +2, Al161 lies 1.8 Å from its own site in the clean stack."], "conventions": "A shift is positive where the binding energy is higher, and counts from a layer's mean line in the clean stack: O 1s from that of the β-Ga₂O₃ and Al 2p from that of the amorphous Al₂O₃. A mean line is that of the layer's regular inner atoms, with their mean initial state and the mean screening of up to three of them. A shift's initial-state part is that of the core's Kohn–Sham level in the ground state, and its final-state part is the rest, which comes from how the hole is screened. Each binding energy is calculated as a difference from the same line in a gas, and put on an absolute scale by the measured O 1s at 539.9 eV in H₂O (as given in Huang, J. Chem. Theory Comput., 20, 7990, 2024) and Al 2p at 79.33 eV in Al(C₅H₇O₂)₃ (as given in Schaaf, Lawrence Berkeley Laboratory preprint LBL-4176, 1975, on an old scale that is probably about 0.2 eV low). A shift uses no measured value. The valence edge of β-Ga₂O₃ is its bulk's, at the layer's middle in the clean stack, in each functional's own bands, and a crystal's includes spin–orbit coupling. Its distance from this cell's last filled level is our DFT code's, with r²SCAN's for PBEsol. A measurement from the Fermi level is higher by that level's height over the edge. An IAO charge is an atom's charge in our DFT code's intrinsic atomic orbitals, in HSE06, without the hole. Atoms keep their numbers in the clean stack. A depth counts from the plane that divides two layers, which an interface's own atoms can lie on either side of. Interface 1 is β-Ga₂O₃(-201) under amorphous Al₂O₃. Interface 2 is β-Ga₂O₃(-201) over amorphous Al₂O₃. Added atoms follow the last. A change is an atom's binding energy with the defect, less its own in the clean stack. Places in Å count from the defect's centre, with z across the layers.", "mean_lines_of_the_clean_stack": [{"line": "O 1s", "layer": "β-Ga₂O₃", "inner_atoms": 60, "of_which_a_hole_counts_in_the_mean": 3, "shift_eV": "the zero", "O 1s binding energy from the valence edge of β-Ga₂O₃, eV": {"HSE06": 527.69, "r²SCAN": 528.56, "PBEsol": 528.88}, "standard_deviation_of_their_initial_state_shifts_in_PBEsol_eV": 0.21, "slope_of_the_layer's_initial_state_shifts_along_z_in_PBEsol_eV_per_nm": -0.03, "part of the line that is screening by the other layers, in the continuum model, eV": 0.02}, {"line": "Al 2p", "layer": "amorphous Al₂O₃", "inner_atoms": 19, "of_which_a_hole_counts_in_the_mean": 3, "shift_eV": "the zero", "Al 2p binding energy from the valence edge of β-Ga₂O₃, eV": {"HSE06": 71.38, "r²SCAN": 72.24, "PBEsol": 72.47}, "standard_deviation_of_their_initial_state_shifts_in_PBEsol_eV": 0.25, "slope_of_the_layer's_initial_state_shifts_along_z_in_PBEsol_eV_per_nm": -0.06, "part of the line that is screening by the other layers, in the continuum model, eV": -0.04}, {"line": "O 1s", "layer": "amorphous Al₂O₃", "inner_atoms": 42, "of_which_a_hole_counts_in_the_mean": 3, "shift_eV": {"HSE06": 0.06, "r²SCAN": 0.11, "PBEsol": 0.1}, "O 1s binding energy from the valence edge of β-Ga₂O₃, eV": {"HSE06": 527.76, "r²SCAN": 528.67, "PBEsol": 528.99}, "standard_deviation_of_their_initial_state_shifts_in_PBEsol_eV": 0.45, "slope_of_the_layer's_initial_state_shifts_along_z_in_PBEsol_eV_per_nm": -0.06, "part of the line that is screening by the other layers, in the continuum model, eV": -0.04}], "the_same_atoms_in_the_clean_stack": [{"atom": "O125", "place": "1.2 Å into the β-Ga₂O₃ from interface 1", "bonds_angstrom": {"Al161": 1.825, "Ga52": 2.025, "Ga50": 2.069, "Ga46": 2.136}, "iao_charge": -0.79, "O 1s shift, eV": {"HSE06": 0.06, "r²SCAN": 0.08, "PBEsol": 0.08}, "parts_of_PBEsol's_shift_eV": {"initial_state": -0.1, "final_state": 0.18}}, {"atom": "Al153", "place": "0.6 Å into the amorphous Al₂O₃ from interface 1", "bonds_angstrom": {"O255": 1.786, "O121": 1.801, "O201": 1.806, "O253": 1.812}, "iao_charge": 1.34, "Al 2p shift, eV": {"HSE06": 0.36, "r²SCAN": 0.32, "PBEsol": 0.33}, "parts_of_PBEsol's_shift_eV": {"initial_state": 0.42, "final_state": -0.09}}, {"atom": "Al161", "place": "0.6 Å into the amorphous Al₂O₃ from interface 1", "bonds_angstrom": {"O256": 1.781, "O221": 1.783, "O253": 1.79, "O125": 1.825}, "iao_charge": 1.34, "Al 2p shift, eV": {"HSE06": 0.04, "r²SCAN": 0.01, "PBEsol": 0.03}, "parts_of_PBEsol's_shift_eV": {"initial_state": 0.13, "final_state": -0.1}}], "with_the_defect": [{"charge": "+2", "net_spin_moment_mu_B": 0, "Fermi levels at which our DFT code's HSE06 has it lowest of the charges that stayed at the defect, in eV over the valence edge of β-Ga₂O₃ where that layer comes nearest, in a gap of 4.19 eV": [1.9, 4.19], "place": "0.6 Å into the amorphous Al₂O₃ from interface 1", "new_bonds_angstrom": {"O125–H271": 0.96, "Al153–H272": 1.69, "Al161–O246": 1.82, "Al161–O250": 1.83}, "broken_bonds_angstrom": {"O125–Al161": 3.73, "Al191–O250": 2.78}, "atoms_with_a_hole": [{"atom": "O125", "which": "bonded to the added H", "place": "1.4 Å into the β-Ga₂O₃ from interface 1", "bonds_angstrom": {"H271": 0.962, "Ga52": 2.019, "Ga50": 2.068, "Ga46": 2.095}, "iao_charge": -0.68, "O 1s shift, eV": {"HSE06": 1.99, "r²SCAN": 1.99, "PBEsol": 1.82}, "parts_of_PBEsol's_shift_eV": {"initial_state": 1.14, "final_state": 0.68}, "change_eV": {"HSE06": 1.92, "r²SCAN": 1.91, "PBEsol": 1.74}, "parts_of_PBEsol's_change_eV": {"initial_state": 1.24, "final_state": 0.5}}, {"atom": "Al153", "which": "bonded to the added H", "place": "0.5 Å into the amorphous Al₂O₃ from interface 1", "bonds_angstrom": {"H272": 1.69, "O121": 1.766, "O255": 1.778, "O201": 1.779}, "iao_charge": 1.22, "Al 2p shift, eV": {"HSE06": 0.75, "r²SCAN": 0.7, "PBEsol": 0.67}, "parts_of_PBEsol's_shift_eV": {"initial_state": 0.99, "final_state": -0.32}, "change_eV": {"HSE06": 0.4, "r²SCAN": 0.38, "PBEsol": 0.34}, "parts_of_PBEsol's_change_eV": {"initial_state": 0.57, "final_state": -0.23}}, {"atom": "Al161", "which": "2.4 Å from the defect's centre", "place": "2.3 Å into the amorphous Al₂O₃ from interface 1", "bonds_angstrom": {"O256": 1.753, "O221": 1.784, "O246": 1.815, "O250": 1.828}, "iao_charge": 1.3, "Al 2p shift, eV": {"HSE06": 1.38, "r²SCAN": 1.33, "PBEsol": 1.23}, "parts_of_PBEsol's_shift_eV": {"initial_state": 1.33, "final_state": -0.1}, "change_eV": {"HSE06": 1.34, "r²SCAN": 1.32, "PBEsol": 1.2}, "parts_of_PBEsol's_change_eV": {"initial_state": 1.21, "final_state": -0.01}}], "near_atoms_angstrom": {"H272": [-0.23, -0.62, 0.45], "H271": [0.33, 1.13, -0.98], "Al153": [-1.77, -1.04, -0.09], "O125": [0.45, 1.01, -1.93], "Al161": [0.9, 1.41, 1.75], "O221": [-0.45, 2.25, 0.94], "O144": [1.03, -1.75, -1.62], "Al181": [1.01, -1.81, 1.71], "O121": [-1.71, -1.1, -1.86], "O250": [1.39, -0.14, 2.59], "O201": [-2.87, 0.13, 0.67], "O256": [2.36, 1.67, 0.82], "Ga46": [0.04, -0.76, -2.96], "O240": [2.65, -1.47, 0.74], "O211": [-0.69, -2.09, 2.47], "O131": [-2.3, 1.68, -1.86], "O233": [0.47, -3.4, 0.66], "O255": [-2.36, -2.63, 0.44], "Ga52": [-0.77, 2.27, -2.92], "Ga50": [2.25, 1.38, -2.89], "O136": [-0.12, 3.78, -1.89]}, "PBEsol's initial-state changes of the near atoms' lines, with no hole, eV": {"Al153 2p": 0.57, "O125 1s": 1.24, "Al161 2p": 1.21, "O221 1s": 0.99, "O144 1s": 0.59, "Al181 2p": 0.79, "O121 1s": 0.48, "O250 1s": 1.77, "O201 1s": 0.71, "O256 1s": 1.21, "Ga46 2p": 0.47, "O240 1s": 0.68, "O211 1s": 0.84, "O131 1s": 0.44, "O233 1s": 0.74, "O255 1s": 0.61, "Ga52 2p": 0.43, "Ga50 2p": 0.52, "O136 1s": 0.41}}], "agreement_of_the_functionals_on_the_changes": {"margin": 0.1, "all methods": {"on_each_atom's_sign": {"agree": 3, "disagree": 0}, "on_each_pair's_order": {"agree": 3, "disagree": 0}}, "r²SCAN against HSE06": {"on_each_atom's_sign": {"agree": 3, "disagree": 0}, "on_each_pair's_order": {"agree": 3, "disagree": 0}, "mean_difference": -0.0167, "mean_absolute_difference_as_percent_of_the_mean_size": 1.4, "mean_absolute_difference_in_changes_between_atoms_as_percent_of_their_mean_size": 0.7}, "PBEsol against HSE06": {"on_each_atom's_sign": {"agree": 3, "disagree": 0}, "on_each_pair's_order": {"agree": 3, "disagree": 0}, "mean_difference": -0.127, "mean_absolute_difference_as_percent_of_the_mean_size": 10.4, "mean_absolute_difference_in_changes_between_atoms_as_percent_of_their_mean_size": 7.9}}, "median minutes for one hole on 32 CPUs, with each functional starting from the last one's orbitals": {"PBEsol": 4.7, "r²SCAN": 6.0, "HSE06": 34.5}, "run_times": ["single points of the ground state in VASP, in PBEsol, then r²SCAN, then HSE06, 2 runs (270 to 271 atoms): 4,735 to 5,207 s each on 32 vCPUs (AMD EPYC).", "single points with a core hole in VASP, in PBEsol, then r²SCAN, then HSE06, 15 runs (270 to 271 atoms): 2,154 to 4,780 s each on 32 vCPUs (AMD EPYC, Intel Xeon)."]}